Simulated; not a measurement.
{"formula": "Ag2Cu2TiS4", "space_group": "I-42m", "property": "band gap", "method": {"name": "HSE06, without phonons or spin–orbit coupling, but for the values that name the coupling", "program": "dft", "known_error": "In our tests on nine compounds of Cu with an early transition metal, HSE06 was usually too wide, by 0.3 eV on average, and in two such oxides of Ag it was within 0.25."}, "notes": ["HSE06's band edges were sought on its k-mesh, at points where the ground state's bands lie at or near their edges, and where its own levels pointed to a narrower gap. So a place that symmetry doesn't fix is usually taken from those bands, and is only rough.", "Coordinates of k are in the reciprocal axes of the conventional cell."], "structure": {"cell": {"a": 5.528, "c": 11.691}, "sites": [["Ag", "4e", 0, 0, 0.2545], ["Cu", "4c", 0, 0.5, 0], ["Ti", "2a", 0, 0, 0], ["S", "8i", 0.2453, 0.2453, 0.107]], "relaxed_in": "r²SCAN", "starting_structure": "a calculated one, made by putting other elements into a structure from the Materials Project or the Crystallography Open Database and relaxing it with the learned potential PET-OMat"}, "values": {"band_gap_eV": 2.49, "gap_type": "indirect", "valence_top_at": "near k = (0.44, 0.44, 0)", "conduction_bottom_at": "near k = (0.17, 0.17, 1)", "least_direct_gap_eV": 2.77, "least_direct_gap_at": "near k = (0.44, 0.44, 0)", "band_gap_with_spin_orbit_eV": 2.48}, "ground_state": {"method": "r²SCAN", "program": "dft", "energy_above_hull_meV_per_atom": 0, "band_gap_eV": 1.73, "magnetic_order": "none"}, "notes_on_the_results": {"notes": ["The gap with spin–orbit coupling is HSE06's, less the 0.01 eV that the coupling takes from the gap in r²SCAN on this structure."]}, "run_times": {"this_property": ["HSE06 single point with band energies (9 atoms, 75 k-points, bands at 7 k-points): 45 s on 16 vCPUs (AMD EPYC).", "r²SCAN+SOC single point with band energies (9 atoms, 75 k-points, with a search for the band edges over many further k-points): 26 s on 16 vCPUs (AMD EPYC).", "Together these used 19 vCPU-minutes.", "Of these, the runs added for a study of the band edges with spin–orbit coupling (methods run: r²SCAN+SOC) used 6.9 vCPU-minutes.", "A calculation may also rest on runs that weren't added for it."]}}